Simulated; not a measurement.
{"property": "binding of a point defect to a dislocation", "host": "InP", "host_structure": "zinc-blende", "dislocation": "perfect screw dislocation", "burgers_vector": "1/2⟨110⟩, 4.18 Å long", "line": "⟨110⟩", "form": "glide set, reconstructed with a double period, which in r²SCAN lies 0.01 eV/Å above the lowest form found", "defect": "As in place of In", "series": ["Substitutes for In, and its vacancy, at the perfect screw dislocation (glide set) in InP, by defect", "As in place of In at the dislocations of InP, by dislocation"], "definition": "The defect's energy in the perfect crystal less that at its best place found at the core, each over the same cell without it, so that a positive value means attraction. The defect is defined by the atoms added and removed, and may take any shape. The main value has the Fermi level at the middle of each method's own gap, and on each side the charge that HSE06 makes stable there, among those found. The cores' own bands keep their filling.", "cell": "A periodic cell of 576 atoms, 16.7 Å long along the line, has two straight dislocations of opposite sign. Each lies 20 Å from the nearest other, and the cell was strained to cancel its mean stress, except along the line. They were begun undissociated, and the cell is too small for widely split partials. One dislocation takes the defect.", "method": "Plane-wave PAW DFT in our DFT code, at 0 K, with no vibrations or spin–orbit coupling. Every run has a cutoff of 330 eV (the middle of its fade, and below the program's default for many elements) and Gaussian smearing of 0.01 eV. r²SCAN relaxed the structures, at its own lattice. The values in HSE06 and a dielectric-dependent r²SCAN hybrid (10.3% exact exchange, which is 1/ε∞ in r²SCAN) are single points on those. Each supercell's energy follows our DFT code's search for lower electronic states, magnetic ones included. The reference is a perfect supercell of 576 atoms with the same length along the line. Forces are under 0.02 eV/Å, at the k-point (¼, ¼, ¼). Charged cells have Kumagai and Oba's correction, with r²SCAN's static permittivity (a mean of 12.7), and the two cells are aligned by the potential at the atoms farthest from the cores. A charge counts only where our own test finds its carriers bound to the defect, and not spread through the cell or along a core. A carrier that only a hybrid's own relaxation would trap is missed.", "search": "At the core the learned potential PET-MAD made 64 relaxations, from unlike sites and from random leaps. At each charge of the main search another learned potential relaxed 44 starts. DFT relaxed 36 structures: the lowest of those and some sites picked for their strain or bonding, and at other charges its own lowest and some with a bond opened. The perfect crystal was searched likewise, with 13 in DFT.", "known_errors": "This kind of calculation missed its small check against measurements. In Si, r²SCAN binds neutral O 44% and neutral B 90% more strongly than measured, and neutral Au 53% more weakly, though measurements average over sites. A weaker check of sites, mostly against images of nitride alloys, passed with 9 of 10: in eight cases in GaN, AlN and diamond (four from one experiment) r²SCAN puts the solute on the observed side of the core, as its size alone would, and in GaN it picks the dislocation that gathers more Al, but not the one that gathers more Mg. Binding energies in other hosts, and the charge levels, are unchecked. In 15 repeats, a cell with 1.8 times the atoms changed r²SCAN's binding by 0.025 eV (3%) on average, and by up to 0.08 eV (20%) for a charged dopant in GaAs. In 5, a longer line changed it by 0.016 eV (1%) on average. In 29 random cases, two searches from different seeds, one twice as wide and neither with exchanges of atoms, gave main values within 0.05 eV in 25. For a vacancy and an interstitial in SiC they differed by 0.6 and 0.7 eV (19 and 66%). In 6 cases the energy at some charge differed by over 0.1 eV, so the other charges and the levels are less sure. On 67 bindings in 14 semiconductors, r²SCAN in VASP differed by 0.024 eV (2%) on average, and at most by 0.18 eV (43%), for Cu in InP. That leaves out five in which VASP ended in another spin state, and those in which it gave no value. In 58 tests of r²SCAN, PBEsol and RPBE on small cells, these settings gave forces within 0.5% of those at 600 eV with the default cores.", "charge": {"at_the_core": 2, "in_the_perfect_crystal": 1}, "binding_energy_eV": {"r²SCAN": 1.36, "HSE06": 1.56, "dielectric-dependent r²SCAN hybrid": 1.48}, "agreement": "All find attraction. They span 0.20 eV, or 14% of their mean size.", "by_charge": {"+2": {"r²SCAN at the core": "3 P at 2.36–2.37 Å, 0.0 μB", "r²SCAN in the perfect crystal": "4 P at 2.38 Å, 0.0 μB", "binding_eV": {"r²SCAN": 1.56, "HSE06": 1.62}}, "+1": {"r²SCAN at the core": "3 P at 2.37–2.39 Å, 1.0 μB", "r²SCAN in the perfect crystal": "4 P at 2.47–2.48 Å, 1.0 μB", "binding_eV": {"r²SCAN": 1.12, "HSE06": 1.16}}, "0": {"r²SCAN at the core": "3 P at 2.38–2.40 Å, 0.0 μB", "r²SCAN in the perfect crystal": "4 P at 2.55 Å, 0.0 μB", "binding_eV": {"r²SCAN": 1.14, "HSE06": 1.24}}, "−1": {"r²SCAN at the core": "3 P + 1 In at 2.31–2.84 Å, 1.0 μB, but not stable while the clean core is neutral, so the core itself may hold these carriers", "r²SCAN in the perfect crystal": "3 P at 2.47–2.48 Å, 1.0 μB, and metastable, as freeing carriers to a band gains 0.71 eV"}, "−2": {"r²SCAN at the core": "2 P + 1 In at 2.30–2.69 Å, 0.0 μB, but not stable while the clean core is neutral, so the core itself may hold these carriers", "r²SCAN in the perfect crystal": "leaves electrons in a band"}}, "charge_levels": {"about": "Transitions between the charges that count, in eV above the perfect crystal's valence edge, so with no shallow, hydrogen-like ones. HSE06 has only the charges that r²SCAN makes stable, or nearly so, in or near its gap, at the core or in the crystal. The core's are given only within the window in which the clean core stays neutral, as judged by the clean array's bands and by opening a bond to trap two carriers.", "r²SCAN": {"crystal's_gap": 1.03, "in_the_perfect_crystal": {"+2/+1": 0.32, "+1/0": 0.64}, "window": [0.25, 0.93], "at_the_core": {"+2/0": 0.69}, "binding_eV_with_the_Fermi_level_at_the_window's_ends": [1.56, 1.14]}, "HSE06": {"crystal's_gap": 1.36, "in_the_perfect_crystal": {"+2/+1": 0.63, "+1/0": 0.91}, "window": [0.55, 1.25], "at_the_core": {"+2/0": 0.96}, "binding_eV_with_the_Fermi_level_at_the_window's_ends": [1.62, 1.24]}}, "by_place": {"about": "r²SCAN's binding at each unlike place that it relaxed, with the charge 0 there and in the perfect crystal.", "columns": ["x from the core's middle (Å)", "y", "the clean site's volume (% over the crystal's)", "nearest atoms", "binding (eV)"], "rows": [[1.0, 4.3, 1.9, "3 P at 2.38–2.40 Å", 1.14], [-1.3, 0.9, 10.8, "3 P + 1 In at 2.36–2.89 Å", 1.1], [-1.3, 0.9, 11.0, "3 P + 1 In at 2.36–2.89 Å", 1.1], [-1.3, 1.0, 10.8, "3 P at 2.33–2.42 Å", 1.07], [-1.4, 0.9, 11.0, "3 P at 2.34–2.41 Å", 1.06], [-1.2, 1.0, 10.8, "3 P at 2.37–2.44 Å", 1.0], [-4.8, 1.0, -2.7, "4 P at 2.38–2.76 Å", 0.61], [-3.8, -2.4, 1.3, "3 P at 2.27–2.47 Å", 0.21], [10.0, -9.5, 0.1, "4 P at 2.53–2.58 Å", 0.01, "between the dislocations"]]}, "structures_in_r²SCAN": {"about": "Of the main states. Atoms are given in Å from the guest, with z along the line, and at the core y normal to {111}. The crystal's nearest neighbours are 2.56 Å apart. A Löwdin charge depends on its basis, and suits only a comparison of the two places.", "clean_core": {"period_ang": 8.35, "in_8.35_ang_of_line": {"rings_of_3_4_5_or_7_atoms": {"5": 4, "7": 8}, "atoms_without_their_four_usual_neighbours": {"In bonded to 1 In and 3 P": 2, "P bonded to 3 In and 1 P": 2}}, "shortest_and_longest_bonds_ang": {"In–P": [2.52, 2.69], "P–P": [2.26, 2.26], "In–In": [2.95, 2.95]}, "least_and_greatest_bond_angle_deg": [90, 128]}, "at_the_core": {"ang_from_the_core's_middle": 1.6, "clean_site's_Voronoi_volume_percent_over_the_crystal's": 10.8, "clean_site's_neighbours": {"In": 1, "P": 3}, "electron's_potential_energy_at_the_clean_site_over_the_far_atoms'_eV": 0.17, "nearest_atoms": "3 P at 2.36–2.37 Å", "ang_off_its_site": 0.27, "host_atoms_that_moved_over_0.3_bonds": 1, "Lowdin_charge_e": 0.18, "moment_added_to_the_cell_muB": 0.0, "charge_correction_eV": 0.22, "atoms": ["As 0.00 0.00 0.00", "P 1.53 -1.13 -1.39", "P -0.03 2.25 -0.75", "P -2.19 -0.91 -0.09", "In -1.26 3.26 1.35", "In 3.83 -0.22 -0.10", "In -3.54 -0.10 1.99", "In 1.45 -3.71 -0.83", "In -0.24 0.16 4.13", "In -2.11 -3.51 0.59", "P 1.56 -1.21 -3.64", "In -3.50 -0.07 -2.23", "In 2.44 3.13 -1.31", "P 0.02 2.52 3.43", "P 3.67 2.24 0.69", "In -1.24 3.23 -2.85"]}, "in_the_perfect_crystal": {"nearest_atoms": "4 P at 2.47–2.48 Å", "ang_off_its_site": 0.0, "host_atoms_that_moved_over_0.3_bonds": 0, "Lowdin_charge_e": 0.35, "moment_added_to_the_cell_muB": 1.0, "guest's_Hirshfeld_moment_muB": 0.09, "charge_correction_eV": 0.06, "atoms": ["As 0.00 0.00 0.00", "P 0.00 2.47 0.00", "P -2.33 -0.82 0.00", "P 1.17 -0.82 -2.03", "P 1.17 -0.82 2.03", "In -2.38 -3.42 0.00", "In 1.19 -3.42 -2.06", "In 1.19 -3.42 2.07", "In -1.22 3.39 -2.11", "In -1.22 3.39 2.11", "In 3.63 0.02 -2.07", "In 2.44 3.39 0.00", "In -3.60 0.02 2.11", "In -3.60 0.02 -2.11", "In 3.63 0.02 2.07", "In -0.03 0.02 -4.18", "In -0.03 0.02 4.18"]}}, "run_times": ["r²SCAN relaxation of the host alone in the dipole's cell, with a search for lower electronic states, in our DFT code (576 atoms): 54 s on one H200.", "a search of a defect's sites and shapes, with the learned potential PET-MAD, 2 runs (576 atoms): 183 to 232 s each on 16 vCPUs (AMD EPYC).", "r²SCAN relaxation of the defect in the dipole's cell, with a search for lower electronic states, in our DFT code, 36 runs (576 atoms): 57 to 285 s each on one H100.", "relaxations with a learned potential, and not DFT, 10 runs (576 atoms): 3 to 12 s each on one shared H100.", "r²SCAN relaxation of the host after the guest has left, in the dipole's cell, with a search for lower electronic states, in our DFT code (576 atoms): 57 s on one H100.", "HSE06 single point of the defect in the dipole's cell, with a search for lower electronic states, in our DFT code, 5 runs (576 atoms): 136 to 148 s each on one H100.", "HSE06 single point of the host alone in the dipole's cell, with a search for lower electronic states, in our DFT code (576 atoms): 109 s on one H200.", "r²SCAN relaxation of carriers that the clean core traps, in the dipole's cell, with a search for lower electronic states, in our DFT code, 3 runs (576 atoms): 59 to 450 s each on one H200.", "r²SCAN relaxation of carriers that the clean core traps, in the dipole's cell, with a search for lower electronic states, in our DFT code (576 atoms): 65 s on one H100.", "HSE06 single point of carriers that the clean core traps, in the dipole's cell, with a search for lower electronic states, in our DFT code, 2 runs (576 atoms): 107 to 114 s each on one H200.", "dielectric-dependent r²SCAN hybrid single point of the defect in the dipole's cell, with a search for lower electronic states, in our DFT code (576 atoms): 207 s on one H100.", "dielectric-dependent r²SCAN hybrid single point of the host alone in the dipole's cell, with a search for lower electronic states, in our DFT code (576 atoms): 151 s on one H100.", "r²SCAN relaxation of the host alone in the perfect supercell, with a search for lower electronic states, in our DFT code (576 atoms): 46 s on one H100.", "r²SCAN relaxation of the defect in the perfect supercell, with a search for lower electronic states, in our DFT code, 13 runs (576 atoms): 53 to 323 s each on one H100.", "HSE06 single point of the defect in the perfect supercell, with a search for lower electronic states, in our DFT code, 3 runs (576 atoms): 137 to 148 s each on one H100.", "HSE06 single point of the host alone in the perfect supercell, with a search for lower electronic states, in our DFT code (576 atoms): 111 s on one H200.", "dielectric-dependent r²SCAN hybrid single point of the defect in the perfect supercell, with a search for lower electronic states, in our DFT code (576 atoms): 182 s on one H100.", "dielectric-dependent r²SCAN hybrid single point of the host alone in the perfect supercell, with a search for lower electronic states, in our DFT code (576 atoms): 148 s on one H200."]}